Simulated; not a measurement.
{"series": "Interstitial He at the dislocations of 3C-SiC", "what_changes": "the dislocation", "about": "These values are gathered from the members' own records, and the series may have further members that aren't given here. A pair of members is compared in the methods that have both. The methods disagree on it if two put it in opposite orders, each by more than any stated margin, and it's otherwise too close to tell if one is within that margin. Signs are counted likewise. A percentage is null where the mean size is within the margin. Agreement between methods doesn't show that they're right.", "quantities": [{"quantity": "the binding energy at the best place found, with the Fermi level at mid-gap unless a note says otherwise, in eV (positive for attraction)", "methods_and_checks": ["Plane-wave PAW DFT, on periodic arrays of dislocations 1 to 4 nm apart. r²SCAN relaxed the structures, and the other methods are single points. This kind of calculation missed its small check against measurements. In Si, r²SCAN binds neutral O 44% and neutral B 90% more strongly than measured, and neutral Au 53% more weakly, though measurements average over sites. A weaker check of sites, mostly against images of nitride alloys, passed with 9 of 10: in eight cases in GaN, AlN and diamond (four from one experiment) r²SCAN puts the solute on the observed side of the core, as its size alone would, and in GaN it picks the dislocation that gathers more Al, but not the one that gathers more Mg. Binding energies in other hosts, and the charge levels, are unchecked."], "members": [{"member": "90° Shockley partial (C core; double period)", "r²SCAN": 1.19, "HSE06": 1.15, "dielectric-dependent r²SCAN hybrid": 1.18}, {"member": "90° Shockley partial (Si core; double period)", "r²SCAN": 1.15, "HSE06": 1.12, "dielectric-dependent r²SCAN hybrid": 1.15}, {"member": "30° Shockley partial (C core)", "r²SCAN": 1.86, "HSE06": 1.82, "dielectric-dependent r²SCAN hybrid": 1.86}, {"member": "30° Shockley partial (Si core)", "r²SCAN": 1.19, "HSE06": 1.15, "dielectric-dependent r²SCAN hybrid": 1.18}, {"member": "Lomer edge dislocation (C core)", "note": "Its record lists doubts.", "r²SCAN": 1.5, "HSE06": 1.43, "dielectric-dependent r²SCAN hybrid": 1.49}, {"member": "Lomer edge dislocation (Si core)", "note": "Its record lists doubts.", "r²SCAN": 1.51, "HSE06": 1.47, "dielectric-dependent r²SCAN hybrid": 1.51}, {"member": "perfect screw dislocation (glide set)", "r²SCAN": 1.06, "HSE06": 1.03, "dielectric-dependent r²SCAN hybrid": 1.06}], "agreement": {"margin": 0.03, "all methods": {"on_each_member's_sign": {"agree": 7, "disagree": 0}, "on_each_pair's_order": {"agree": 17, "disagree": 0, "too_close_to_tell": 4}}, "HSE06 against r²SCAN": {"on_each_member's_sign": {"agree": 7, "disagree": 0}, "on_each_pair's_order": {"agree": 17, "disagree": 0, "too_close_to_tell": 4}, "mean_difference": -0.0414, "mean_absolute_difference_as_percent_of_the_mean_size": 3.1, "mean_absolute_difference_in_changes_between_members_as_percent_of_their_mean_size": 4.1}, "dielectric-dependent r²SCAN hybrid against r²SCAN": {"on_each_member's_sign": {"agree": 7, "disagree": 0}, "on_each_pair's_order": {"agree": 17, "disagree": 0, "too_close_to_tell": 4}, "mean_difference": -0.00429, "mean_absolute_difference_as_percent_of_the_mean_size": 0.3, "mean_absolute_difference_in_changes_between_members_as_percent_of_their_mean_size": 1.7}}}]}